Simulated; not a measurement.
{"formula": "Ca5Cu2Sn", "space_group": "I4/mcm", "property": "plasma frequency and Fermi velocity", "method": {"name": "r²SCAN", "program": "The DFT code and BoltzTraP2 26.3.1", "known_error": "In our tests on 28 metals, its plasma frequencies missed the measured ones by 13% in the median and were mostly too high, most of all in the magnets Fe and FeSn, at 1.7 and 2.6 times the measured."}, "notes": ["BoltzTraP2 interpolated the bands from 851 irreducible k-points. The sums over the Fermi surface are at 300 K, without spin–orbit coupling. The plasma frequency is Drude's, unscreened. All electrons are taken to have one mean free path λ, which isn't calculated. Correlations that make electrons heavier are left out."], "structure": {"cell": {"a": 7.818, "c": 14.903}, "sites": [["Ca", "4c", 0, 0, 0], ["Ca", "16l", 0.1771, 0.6771, 0.1393], ["Cu", "8h", 0.3929, 0.8929, 0], ["Sn", "4a", 0, 0, 0.25]], "relaxed_in": "r²SCAN", "starting_structure": "a calculated one from the Alexandria database"}, "values": {"plasma_frequency_eV": 1.77, "rms_fermi_velocity_1e5_m_per_s": 3.05, "resistivity_times_mean_free_path_1e-16_ohm_m2": 51.2, "lowest_plasma_frequency_eV": 1.72, "highest_plasma_frequency_eV": 1.88, "resistivity_times_mean_free_path_along_best_axis_1e-16_ohm_m2": 48.4, "resistivity_times_mean_free_path_along_worst_axis_1e-16_ohm_m2": 52.7}, "ground_state": {"method": "r²SCAN", "program": "dft", "energy_above_hull_meV_per_atom": 20, "magnetic_order": "none"}, "notes_on_the_results": {"notes": ["The plasma frequency is 1.72 eV in the ab plane and 1.88 along c, with a root mean square of 1.77. On their own k-mesh, these sums have 0.37 states per eV and atom at the Fermi level.", "The resistivity times λ is 52.7 × 10⁻¹⁶ Ω m² in the ab plane and 48.4 along c, with a harmonic mean of 51.2."]}, "run_times": {"this_property": ["r²SCAN single point with band energies, 9 runs (16 atoms, 5×5×5 k-mesh): from 11 s (bands at 27 k-points) to 91 s (bands at 320 k-points) on 16 vCPUs, summing to 7.1 min.", "BoltzTraP2, band interpolation and Boltzmann transport, 5 runs (16 atoms): from 2 s (9 bands, 27 irreducible k-points) to 8 s (10 bands, 851 irreducible k-points) on 4 vCPUs (AMD EPYC), summing to 18 s.", "Together these used 1.9 vCPU-hours."]}}